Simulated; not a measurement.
{"formula": "BaCO3", "space_group": "Pnma", "property": "relaxed structure and ground state", "method": {"name": "vdW-DF3-opt2", "program": "VASP 6.6.1", "in_general": "The crystal is relaxed with density functional theory in VASP, a plane-wave PAW code, using vdW-DF3-opt2, a nonlocal van der Waals functional, with spin. DFT starts from a learned potential's guess (PET-MAD or PET-OMat) where that lies near the starting structure, and from the starting structure too where the guess goes far. A few collinear magnetic orders are tried wherever a moment survives, and the relaxation keeps the starting symmetry unless such an order lowers it. All this is at 0 K, for perfectly ordered crystals, without zero-point energy, spin–orbit coupling or a Hubbard U. VASP gives the energies, forces and stresses, and our own optimiser moves the atoms and the cell, with the stress corrected for the finite cutoff."}, "values": {"volume_Å3_per_atom": 14.99, "density_g_per_cm3": 4.37, "formation_energy_eV_per_atom": -2.434, "band_gap_eV": 4.32, "least_direct_gap_eV": 4.32, "magnetic_order": "none"}, "structure": {"cell": {"a": 6.309, "b": 5.329, "c": 8.913}, "sites": [["Ba", "4c", 0.245, 0.25, 0.0835], ["C", "4c", 0.0851, 0.25, 0.7432], ["O", "4c", 0.0934, 0.25, 0.5978], ["O", "8d", 0.085, 0.0392, 0.8161]], "relaxed_in": "vdW-DF3-opt2", "starting_structure": "a measured one from the Crystallography Open Database", "before_relaxation": {"space_group": "Pnma", "cell": {"a": 6.434, "b": 5.315, "c": 8.904}, "sites": [["Ba", "4c", 0.2456, 0.25, 0.0836], ["C", "4c", 0.0783, 0.25, 0.7444], ["O", "4c", 0.0894, 0.25, 0.5989], ["O", "8d", 0.082, 0.0399, 0.8168]]}}, "measured": ["Measured at an unlisted temperature: a = 6.434 Å, b = 5.315 Å and c = 8.904 Å (Antao and Hassan, The Canadian Mineralogist, 2009; COD 9013804). The relaxed volume is 1.6% smaller. In the measured cell, the relaxed fractional coordinates put every atom within 0.05 Å of its measured place."], "notes_on_the_results": {"notes": ["Relaxed BaCO₃: space group Pnma, 20 atoms in the primitive cell, 14.99 Å³ per atom, 4.37 g/cm³", "Neighbours: Ba has 9 O at 2.73 to 2.86 Å. C has 3 O at 1.30 Å. O1 has 1 C at 1.30 Å and 3 Ba (1 at 2.73 and 2 at 2.86 Å). O2 has 1 C at 1.30 Å and 3 Ba (1 at 2.74, 1 at 2.80 and 1 at 2.82 Å). The shortest Ba–C distance is 3.20 Å.", "Formation energy: −2.434 eV per atom, from bcc Ba (space group Im-3m), graphite (space group P6_3/mmc) and O₂ molecules.", "Magnetism: no moments survive from a start with parallel spins.", "Band gap (vdW-DF3-opt2): 4.32 eV, direct, at Γ."]}, "run_times": {"this_calculation": ["VASP, vdW-DF3-opt2 single point, 2 runs (20 atoms): 62 s (72 k-points) and 66 s (18 k-points, spin-polarised, light settings) on 32 vCPUs.", "The learned potential PET-OMat, finite-difference Hessian to precondition DFT's relaxation (20 atoms): 11 s on 4 vCPUs (Intel Xeon).", "VASP, vdW-DF3-opt2 relaxation (20 atoms, 18 k-points, 3 steps): 2.0 min on 32 vCPUs (AMD EPYC).", "VASP, vdW-DF3-opt2 single point with band energies (20 atoms, 36 k-points, bands at 76 k-points): 3.1 min on 32 vCPUs (AMD EPYC).", "Together these used 3.8 vCPU-hours."]}}